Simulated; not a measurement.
{"formula": "BaAl2Sb2O7", "space_group": "R32", "property": "point defect", "of": {"defect": "Mn on Sb's site"}, "method": {"name": "r²SCAN supercell at one k-point, searched from several starting structures in PBEsol, corrected for its size, and set against HSE06's band edges", "program": "VASP 6.6.1, with our DFT code for the band edges and the permittivity, and pydefect 0.10.1 for the correction", "known_error": "Twenty-nine levels of Ti to Cu, nearly all in tetrahedral semiconductors, were 0.2 eV from measured ones on average, but both in gaps of over 3.5 eV were 0.8 too high; formation energies were 0.5 eV off for Schottky and Frenkel pairs, nearly all in halides, and a like calculation of neutral oxygen vacancies was 0.8 eV off."}, "notes": ["Charges from +4 to −2 were calculated, in a supercell of 48 atoms whose images lie 10.2 Å apart. There, at one mean-value k-point, away from Γ, VASP relaxed 32 defect structures with PBEsol, and then, with r²SCAN, the best at each charge that the defect held. A relaxation stops, often at its first step in the second functional, once it is predicted to gain under 4 meV more in the first or 8 meV in the second, and that gain is counted. One that runs out of steps may have up to 50 meV left. The size correction (after Kumagai and Oba) uses a static permittivity of 6.3 to 9.1 by axis.", "Only the nearest neighbours are listed, so longer bonds may be left out.", "The remaining notes are on the crystal's structure and ground state.", "The gap in r²SCAN is typically 20 to 30% too narrow, by our tests."], "caution": "Some of these results are doubtful; see the notes after them.", "values": {"stable_charges": null, "transition_levels": null, "formation_energy_with_fermi_level_at_valence_band_top_eV": null, "formation_energy_with_fermi_level_in_mid_gap_eV": null}, "structure": {"cell": {"a": 5.461, "c": 24.014}, "sites": [["Ba", "3a", 0, 0, 0], ["Al", "6c", 0, 0, 0.4286], ["Sb", "6c", 0, 0, 0.2205], ["O", "3b", 0, 0, 0.5], ["O", "18f", -0.0001, 0.5899, 0.0691]], "relaxed_in": "r²SCAN", "starting_structure": "a calculated one from the Materials Project"}, "ground_state": {"method": "r²SCAN", "program": "our DFT code", "energy_above_hull_meV_per_atom": 2, "magnetic_order": "none"}, "notes_on_the_results": {"notes": ["The band edges are HSE06's, by our DFT code, 4.4 eV apart. Aligned by the mean electrostatic potential, HSE06's valence-band top lies 0.46 eV below r²SCAN's, and its conduction-band bottom 0.22 eV above r²SCAN's, whose gap is 3.76 eV with the supercell's settings. These values leave out spin–orbit coupling, which hardly changes the ground state's gap. Unless it is said below, a deep level stays put while those edges move, so its depth changes by that edge's shift.", "The defect's levels aren't settled, since at a charge of +4 and +3 the whole cell rearranged. Started from the same rearrangement, the perfect supercell gains nothing that matters in PBEsol, so the rearrangement is the defect's own, and reaches too far for this cell.", "The study goes on without counting those runs of the defect, so none of the numbers below is settled. That leaves no calculated state at a charge of +4 and +3, though one there may be stable. It may lie far lower, so any formation energy below may be far too high, and any charge beyond those that were calculated is a guess. As the Fermi level rises through the gap, the defect's charge goes from +1 to 0, then −1, then −2. (+1/0) lies 1.06 eV above the valence-band top and 3.39 eV below the conduction-band bottom. (0/−1) lies 2.63 eV above the valence-band top and 1.81 eV below the conduction-band bottom. (−1/−2) lies 4.43 eV above the valence-band top and 0.02 eV below the conduction-band bottom.", "At a charge of +1, with three unpaired electrons and 97% of the atoms' spin on one Mn, it has 3 O at 1.69 Å, where Sb had 3 O at 1.96 Å, and lies 1.1 Å off the site. At a charge of 0, with four unpaired electrons and 95% of the atoms' spin on one Mn, it has 3 O at 1.79 Å, where Sb had 3 O at 1.96 Å, and lies 1.0 Å off the site. At a charge of −1, with five unpaired electrons and 96% of the atoms' spin on one Mn, it has 3 O at 1.93 Å, where Sb had 3 O at 1.96 Å, and lies 0.9 Å off the site. At a charge of −2, with four unpaired electrons and 88% of the atoms' spin on one Mn, it has 3 O at 1.94 Å, where Sb had 3 O at 1.96 Å, and lies 1.0 Å off the site.", "Formation energy, not settled: 1.87 eV with the Fermi level in mid-gap (0.82 eV at the valence-band top and 0.05 eV at the conduction-band bottom), under the conditions of growth that favour the defect most, with chemical potentials, counted from the elements at 0 K, of −1.64 eV for Mn and 0.00 eV for Sb, in equilibrium with elemental Sb, solid BaAl₂O₄ from the Materials Project, solid Ba₂Sb₂O₅ from the Materials Project, solid BaAl₄Sb₂O₁₂ from the Materials Project and solid BaMnO₃ from the Materials Project. These energies put the crystal 2 meV per atom above its competing phases of other formulas, which is within the functional's error, so it is taken as level with them, which narrows the chemical potentials' range or fixes them.", "At a charge of −1 the defect can capture a hole from the valence-band top, which frees 2.63 eV. Its luminescence isn't settled, since its levels aren't, so these numbers are only for information. The atoms then move, by 3.8 amu^½ Å in mass-weighted distance, and give 1.36 eV to phonons, so the emission peaks at 1.28 eV. Of that relaxation, 0.38 eV is the correction for the cell's size, mostly for the ions' polarisation beyond it. The motion and its forces are only those within the cell. By the forces that set off that motion, the phonons' mean energy is 64 meV, and so the Huang–Rhys factor is 21. That makes the band 0.70 eV wide at half its height in the cold, and 0.76 eV at 300 K. The two states' parabolas cross 0.30 eV up, which is the classical barrier to capture without light. Any error in HSE06's gap passes into these energies.", "At a charge of +4 and +3 at least one starting structure didn't settle, or rearranged the whole cell, and is left out. Where Mn has a partly filled d or f shell, its levels are less sure, since r²SCAN misplaces such a shell. At a charge of +2 a state with four unpaired electrons lay lowest in PBEsol, but had some of its charge in a band. So the one that was kept, with no unpaired electrons, may be an excited state, and that charge more stable than it seems. That near the conduction-band bottom, and at so high a charge, (−1/−2) may not lie in the gap at all, given the error of the correction for the cell's size.", "These further numbers aren't settled. States at a charge of +4 and +3 aren't counted, since the whole cell rearranged. If they are counted, then by r²SCAN's own states, at +4, +3, +2, +1, 0, −1 and −2, (+3/+1) lies 0.36 eV above the valence-band top, and the uncounted state at a charge of +4 misses being stable by 2.18 eV."]}, "run_times": {"this_property": ["Our DFT code, r²SCAN single point (12 atoms, 49 k-points): 8 s on 4 vCPUs (AMD EPYC).", "Our DFT code, HSE06 single point with band energies (12 atoms, 36 k-points, bands at 2 k-points): 34 s on 16 vCPUs (AMD EPYC).", "Our DFT code, r²SCAN single point with band energies (12 atoms, 108 k-points, bands at 4 k-points): 12 s on 4 vCPUs (AMD EPYC).", "Our DFT code, r²SCAN DFPT Γ-point phonons, permittivity and Born charges with their ground state (12 atoms, 49 k-points, further k-points of its own for the field's response): 14 s on 16 vCPUs (AMD EPYC).", "pydefect, finite-size charge corrections, 35 runs: 2 to 3 s each on 4 vCPUs, summing to 1.7 min.", "Its runs, timed or not, include those on the perfect crystal, and any on an element, but not those behind its hull of competing phases."]}}